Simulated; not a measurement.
{"step": "Si–H + H on an anion → bare Si + H₂, in a cell of charge +1", "site": "a dangling bond on Si, backed by two Si and one O", "place": "0.6 Å into the Si from interface 1, the upper (001) face of Si under SiO₂", "stack": "HfO₂/SiO₂ on Si(001)", "series": ["H that takes the H off one passivated site (at H102, a dangling bond on Si, backed by two Si and one O) in a stack of HfO₂/SiO₂ on Si(001), by that H", "the step X–H + H on an anion → bare X + H₂, in a cell of charge +1 (X is the site's own atom), at the dangling bonds in a stack of HfO₂/SiO₂ on Si(001)", "X–H + H on an anion → bare X + H₂, in a cell of charge +1 (X is the site's own atom), at the dangling bond that H102 leaves in a stack of HfO₂/SiO₂ on Si(001), and in stacks of the same bonding, by the channel's share of Ge"], "model": "The clean cell has 289 atoms and is 10.9 × 10.9 Å in the plane. It repeats 16 Å of Si, 6 Å of amorphous SiO₂, 10 Å of amorphous HfO₂ and 6 Å of amorphous SiO₂, with no vacuum. The cell is a periodic stack of 16 Å of Si(001), at its own r²SCAN lattice in the plane, and 10 Å of amorphous HfO₂, of about 9.5 g/cm³, with 6 Å of amorphous SiO₂ between them on each side. The channel's two faces have 24 Si–O and 4 Si–H bonds, and 2 Si–Si between their own atoms. The film has just enough oxygen to close every shell. The learned potentials NEP89 and PET-MAD melted the film and cooled it over about 160 ps, with restraints that kept the faces' chosen bonds, the layers and a small dipole, and kept it from crystallising. It was chosen from several such quenches for a clean gap and a weak field in the channel, in r²SCAN. r²SCAN made and undid 24 defects in it, to let it settle, and relaxed its atoms and its period. A real interface has many local structures, and this is only one model.", "method": "Plane-wave PAW DFT in our DFT code, with waves that fade out about a cutoff of 510 eV and end at 561, the one k-point (¼, ¼, ¼) and 0.01 eV of Gaussian smearing. A model of springs sketched routes for this step, with its possible partners and the sides from which they meet. A learned potential followed those, and proposed 4 routes. The meta-GGA r²SCAN took a single point at each one's top, and relaxed the ends of the lowest 2, with all atoms free in a fixed lattice. It ran a climbing-image nudged elastic band of five inner images on 2 of them, and the one with about the lowest top is given, with a preference for the named bonds and for low ends. The screened hybrid HSE06 then relaxed that route's ends and band again. The values in the double range-separated hybrid HISS are single points on HSE06's structures. A charge's periodic images are removed by this study's own solution of Komsa and Pasquarello's model for layered dielectrics. A band edge is the bulk's in the same functional, lined up by the potential in its layer. Every functional's start, top and end were solved with a search for lower electronic states. This is one step at one site of one model, and another mechanism can be lower. The energies have no vibrations, tunnelling or temperature.", "known_errors": "Against 10 measured activation energies of H₂'s reaction with dangling bonds and of the H's loss, with zero-point terms, HSE06 was 0.35 eV off on average (16% of their size). That missed our marks, but beat predicting no change between like cases. The others' mean misses were: HISS 0.36 eV (17%), r²SCAN 0.39 eV (18%). At the Si and Ge of a channel, its barriers counted from H₂ in the gas were on average 0.33 eV too low (21%), and its energies to free an H atom 0.48 eV too high (18%). Some of the measured barriers count from H₂ dissolved in the oxide, which could move that first error by 0.1 eV (6%) either way. Those are all in Si, SiGe, SiC or SiO₂, and no other material's, passivant's or step's energy was checked. This stack's HSE06 barrier for holes from Si into amorphous SiO₂, as a mean over its interfaces, is 0.61 eV (14%) under the median of 4 laboratories' measurements. This stack's HSE06 barrier for holes from amorphous HfO₂ into amorphous SiO₂, as a mean over its interfaces, is 0.54 eV (53%) under the median of 2 laboratories' measurements. This stack's HSE06 barrier for electrons from the valence edge of Si into amorphous SiO₂, as a mean over its interfaces, is 0.63 eV (15%) under the median of 2 laboratories' measurements. In 162 cases drawn at random, a wider search from another seed found a top over 0.1 eV lower in r²SCAN for 11, by up to 1.05 eV (65% of its barrier). In 124 cases, VASP's r²SCAN barrier on the same structures differed by 0.01 eV on average (0.9%). A site alone was relaxed once from the clean stack's structure, with no search for lower forms. ", "conventions": "The reaction energy is the end's less the start's. Each is this route's own local minimum, with the reactants or the products side by side, and their lowest form can lie well under it. Atoms keep their numbers in the clean stack, but for added ones and the site's own H, which follow those, and z runs across the layers. Each near atom is given in one periodic image, so a bond may cross the cell's edge. An IAO charge is an atom's charge in our DFT code's intrinsic atomic orbitals. This thin cell's gap is wider than the bulk's, so it can hold a carrier on atoms that it would leave in a thick layer.", "bonds_in_HSE06": {"broken": ["Si91–H290", "O129–H291"], "formed": ["H290–H291"]}, "barrier_eV": {"HSE06": 0.29, "HISS": 0.35, "r²SCAN": 0.21}, "reverse_barrier_eV": {"HSE06": 0.19, "HISS": 0.19, "r²SCAN": 0.24}, "reaction_energy_eV": {"HSE06": 0.1, "HISS": 0.16, "r²SCAN": -0.03}, "eV over the neutral dangling bond alone, H₂ in the gas and a hole at the valence edge of Si": {"start": {"HSE06": -0.43, "HISS": -0.64, "r²SCAN": -0.07}, "top": {"HSE06": -0.15, "HISS": -0.28, "r²SCAN": 0.14}, "end": {"HSE06": -0.34, "HISS": -0.47, "r²SCAN": -0.1}}, "agreement_of_the_functionals": {"spread_of_the_barrier": "0.14 eV, or 48% of HSE06's barrier", "all_give_the_reaction_energy_one_sign": false}, "paths": {"HSE06": {"distance_along_it_angstrom": [0.0, 0.54, 0.97, 1.5, 1.93, 2.36, 2.79], "uncorrected_energy_eV": [0.0, 0.31, 0.24, 0.21, 0.19, 0.18, 0.18], "lengths_angstrom": {"Si91–H290": [1.52, 1.68, 1.85, 2.08, 2.32, 2.57, 2.73], "O129–H291": [1.01, 1.43, 1.82, 2.14, 2.35, 2.57, 2.87], "H290–H291": [1.34, 0.88, 0.79, 0.77, 0.76, 0.75, 0.75]}}, "r²SCAN": {"distance_along_it_angstrom": [0.0, 0.51, 0.95, 1.54, 2.01, 2.86, 2.98], "uncorrected_energy_eV": [0.0, 0.23, 0.17, 0.12, 0.08, 0.05, 0.05], "lengths_angstrom": {"Si91–H290": [1.53, 1.68, 1.86, 2.14, 2.42, 2.88, 2.91], "O129–H291": [1.02, 1.44, 1.83, 2.19, 2.41, 2.91, 2.95], "H290–H291": [1.3, 0.88, 0.79, 0.76, 0.75, 0.74, 0.75]}}}, "hydrogen's_vibrations_in_r²SCAN": {"moving_atoms_with_all_others_held": ["H290", "H291"], "harmonic_modes_per_cm": {"start": [690, 747, 1080, 1343, 1918, 2570], "top": ["74i", 559, 955, 1131, 1487, 2470], "end": [168, 198, 272, 303, 409, 4355]}, "zero_point_energy_to_add_eV": {"barrier": {"H": -0.108, "D": -0.077}, "reverse_barrier": {"H": 0.056, "D": 0.039}, "reaction_energy": {"H": -0.164, "D": -0.116}}}, "rates": {"about": "Estimates as (kT/h) exp(−barrier/kT), with any zero-point term above, and with no entropy or tunnelling. They are for atoms that already lie as at that end, so the supply of a reactant isn't in them. A barrier under 0.15 eV has none, nor has a path with no top between its ends, or an end that is held or that lies over a dip. The isotope ratio is from the harmonic partition functions of the modes above. An error of 0.1 eV is a factor of 18 at 125 °C, and of 6 at 400 °C.", "forward at 125 °C": {"log10_per_second": {"HSE06": 10.6, "HISS": 9.9}, "spread_in_decades": 0.7, "rate_over_that_with_D_for_every_moving_H": 2.6}, "forward at 400 °C": {"log10_per_second": {"HSE06": 11.8, "HISS": 11.3}, "spread_in_decades": 0.5, "rate_over_that_with_D_for_every_moving_H": 1.8}, "reverse at 125 °C": {"log10_per_second": {"HSE06": 9.8, "HISS": 9.8, "r²SCAN": 9.2}, "spread_in_decades": 0.6, "rate_over_that_with_D_for_every_moving_H": 1.5}, "reverse at 400 °C": {"log10_per_second": {"HSE06": 11.3, "HISS": 11.3, "r²SCAN": 10.9}, "spread_in_decades": 0.4, "rate_over_that_with_D_for_every_moving_H": 1.7}}, "electrons_in_HSE06": {"gap of Si, eV": 1.13, "start": {"iao_charges": {"H290": -0.15, "H291": 0.38, "Si91": 0.67, "O129": -0.75}}, "top": {"iao_charges": {"H290": -0.04, "H291": 0.23, "Si91": 0.78, "O129": -0.86}}, "end": {"iao_charges": {"H290": -0.02, "H291": 0.03, "Si91": 0.85, "O129": -0.93}, "localised orbitals over the valence edge of Si": [{"eV": 0.83, "spin": "both", "filling": 0.0, "largest_shares": {"Si91": 0.31, "Si88": 0.05, "Si80": 0.05}}]}}, "ends_in_HSE06": {"start": [{"atom": "H290", "bonds_angstrom": {"Si91": 1.52}}, {"atom": "H291", "bonds_angstrom": {"O129": 1.011}}, {"atom": "Si91", "bonds_angstrom": {"H290": 1.52, "O97": 1.654, "Si81": 2.299, "Si88": 2.315}, "bond_angles_degrees": [105.5, 106.0, 107.3, 109.1, 111.3, 116.9]}, {"atom": "O129", "bonds_angstrom": {"H291": 1.011, "Si175": 1.755, "Si217": 1.764}, "bond_angles_degrees": [105.4, 106.6, 143.6]}], "end": [{"atom": "H290", "bonds_angstrom": {"H291": 0.748}}, {"atom": "H291", "bonds_angstrom": {"H290": 0.748}}, {"atom": "Si91", "bonds_angstrom": {"O97": 1.606, "Si81": 2.286, "Si88": 2.289}, "bond_angles_degrees": [114.5, 114.7, 123.5]}, {"atom": "O129", "bonds_angstrom": {"Si175": 1.629, "Si217": 1.64}, "bond_angles_degrees": [142.5]}]}, "near_atoms_in_HSE06_angstrom": {"start": {"H291": [-0.28, 0.08, 0.36], "H290": [0.6, -0.08, -0.64], "O129": [-0.83, 0.09, 1.2], "Si91": [-0.17, -0.71, -1.8], "Si217": [-0.51, -1.45, 2.0], "O97": [-1.24, -1.76, -1.1], "O272": [0.92, -1.89, 1.39], "Si175": [-1.26, 1.77, 1.49], "O205": [0.19, 2.44, 1.49], "O107": [-2.13, 2.21, 0.21], "Si88": [-1.34, 0.98, -2.85], "O237": [-1.84, -2.32, 1.75], "O103": [2.33, 2.81, -0.05], "O221": [-0.38, -1.04, 3.52], "Si96": [-2.82, 1.99, -1.3], "Si119": [2.46, -2.48, 1.24], "Si275": [1.16, 3.56, 0.8], "Si81": [1.4, -1.83, -3.05], "O101": [2.87, -2.52, -0.32], "O242": [-2.02, 1.83, 2.9], "Si94": [-2.35, -2.9, -1.56], "Si90": [2.46, -3.34, -1.66], "Si92": [3.12, 2.93, -1.52], "O106": [4.95, -0.43, 0.0], "Si80": [-2.74, -0.4, -4.18], "Si84": [4.09, 1.07, -2.69], "Si73": [0.0, -3.2, -4.31]}, "top, those over 0.1 Å from the start": {"H291": [0.0, 0.0, 0.0], "Si91": [-0.25, -0.75, -1.87]}, "end, those over 0.1 Å from the start": {"H291": [1.56, 0.51, -0.18], "H290": [1.87, -0.03, -0.61], "O129": [-0.94, 0.07, 1.15], "Si91": [-0.33, -0.82, -1.99], "Si217": [-0.56, -1.34, 1.88], "O97": [-1.3, -1.82, -1.19], "Si175": [-1.24, 1.65, 1.45], "Si94": [-2.45, -2.99, -1.57]}}, "other_routes_in_r²SCAN": ["Its top lies 0.09 eV over the given one's."], "run_times": ["r²SCAN relaxation in our DFT code (289 atoms): 156 s on 16 vCPUs (AMD EPYC).", "r²SCAN single point with a search for lower states in our DFT code, 5 runs (288 to 290 atoms): 170 to 356 s each on 32 vCPUs (AMD EPYC).", "sketches of the reaction's routes from a model of springs: 3 s on 2 vCPUs (AMD EPYC).", "searches for saddles and their ends with a learned potential, and not DFT (290 atoms): 23 s on one shared H100.", "r²SCAN single point in our DFT code, 4 runs (290 atoms): 61 to 70 s each on 16 vCPUs (AMD EPYC).", "r²SCAN relaxation of a reaction's end in our DFT code, 5 runs (288 to 290 atoms): 148 to 282 s each on 16 vCPUs (AMD EPYC).", "r²SCAN elastic band in our DFT code, 2 runs (290 atoms): 627 to 724 s each on 32 vCPUs (AMD EPYC).", "HSE06 relaxation in our DFT code (289 atoms): 481 s on 32 vCPUs (AMD EPYC).", "HSE06 single point with a search for lower states in our DFT code (289 atoms): 74 s on one H100.", "HSE06 relaxation of a reaction's end in our DFT code, 3 runs (288 to 290 atoms): 311 to 854 s each on 32 vCPUs (AMD EPYC).", "HSE06 elastic band in our DFT code (290 atoms): 143 s on one H200.", "HSE06 single point with a search for lower states in our DFT code, 4 runs (288 to 290 atoms): 57 to 77 s each on one H200.", "HISS single point with a search for lower states in our DFT code (290 atoms): 102 s on one H100.", "HISS single point with a search for lower states in our DFT code, 4 runs (288 to 290 atoms): 90 to 103 s each on one H200.", "r²SCAN displacements of hydrogen in our DFT code, 3 runs (290 atoms): 414 to 729 s each on 16 vCPUs (AMD EPYC)."]}